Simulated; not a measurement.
{"formula": "FeBr2", "space_group": "C2/m", "property": "magnetic ground state among collinear orders", "method": {"name": "r²SCAN+U+rVV10 (U = 2.5 eV on Fe)", "program": "dft", "known_error": "On oxides and halides with a U in our tests, it told rightly whether a magnet has a net moment or is an antiferromagnet in 158 of 184, missed measured ordered moments by 0.3 μB on average, and gave an order to 10 of 11 that really have none. Its competing phases and elements may have used one too. Put on one zero, their energies agreed within 0.13 meV per atom in nine of ten, but about one magnetic run in fifty ended in another state."}, "notes": ["The moments are spins alone, and a site's is that within a sphere whose radius is about 0.4 of its atom's shortest bond.", "In our tests on five chlorides and bromides, the gap in r²SCAN with a U was up to 1.5 eV too narrow.", "With a U, an order of the d orbitals can distort a crystal far more than it really does."], "caution": "Some of these results are doubtful; see the notes after them.", "values": {"magnetic_order": "antiferromagnetic", "kind_of_order_is_decided_in_this_method": true, "net_moment_μB_per_formula_unit": 0.0, "site_moments_μB": {"Fe": [3.64, -3.64], "Br": [0.09, -0.09]}, "list_of_orders": [{"order": "the ground state's order (spins opposed in none of the Fe–Fe pairs at 3.73 Å, none at 3.79 Å, all at 6.23 Å and none at 6.60 Å)", "energy_meV_per_magnetic_atom": -1.4}, {"order": "spins opposed in all of the Fe–Fe pairs at 3.73 Å, half at 3.79 Å, all at 6.23 Å and none at 6.60 Å", "energy_meV_per_magnetic_atom": -0.4}, {"order": "spins opposed in all of the Fe–Fe pairs at 3.73 Å, half at 3.79 Å, none at 6.23 Å and none at 6.60 Å", "energy_meV_per_magnetic_atom": -0.2}, {"order": "parallel spins", "energy_meV_per_magnetic_atom": 0}]}, "measured": ["The measured magnetic order is antiferromagnetic, with ferromagnetic layers stacked antiparallel along c, at low temperature (quoted by Pleimling and Selke, arXiv:cond-mat/9704065, 1997).", "The measured ordered moment of its Fe atoms is 3.9 μB (quoted by McGuire, arXiv:1704.08225, 2017).", "A real order can be non-collinear, or repeat over a longer distance than any of the few arrangements that are calculated.", "An ordered moment that is measured by neutrons includes the orbital part, and in an antiferromagnet is lowered by zero-point fluctuations of the spins, while a calculated one is the spin within a sphere.", "Measured on FeBr2 (P-3m1): saturation moment per atom 1.416 μB (in a saturating field, 4.2 K, magnetization above the metamagnetic transition at 3.15 T)."], "structure": {"cell": {"a": 6.598, "b": 3.729, "c": 6.219, "beta": 90.11}, "sites": [["Fe", "2a", 0, 0, 0], ["Br", "4i", 0.3339, 0, 0.7597]], "relaxed_in": "r²SCAN+U+rVV10 (U = 2.5 eV on Fe)", "starting_structure": "a measured one from the Crystallography Open Database"}, "ground_state": {"method": "r²SCAN+U+rVV10", "program": "dft", "energy_above_hull_meV_per_atom": 0}, "notes_on_the_results": {"notes": ["By their coarse meshes of k-points, the list's energies can be several meV off.", "In a separate calculation of its elastic constants at 0 K, a strain lowered the structure's energy, so it came out mechanically unstable. These values are for it undistorted.", "The crystal's relaxation began in space group P-3m1 with 3 atoms in the primitive cell, and didn't keep that symmetry.", "Spins are parallel out to 3.79 Å, and opposed in all of the Fe–Fe pairs at 6.22 Å and in none at 6.49 Å. The spins form alternating (001) layers, 6.2 Å apart.", "This is the lowest state found from nine collinear starts. The list's distances and energies, per Fe, are from rougher runs with fewer k-points, on the structure relaxed from parallel spins. With the two compared states relaxed and with the full k-points, this state lies 1.4 meV per Fe below parallel spins. The list leaves out further states, from +0.4 up.", "The electrons with a U may settle in several states, and this is the lowest that a search found in this cell. The orbitals with a U have less symmetry than the starting structure, and the atoms were free to follow. A run that starts from free atoms' orbitals, with high parallel spins, ends instead in a metal. That lies 217 meV per atom above the lowest state that a search of the orbitals finds, with both on a starting guess that a learned potential had relaxed and DFT hadn't."]}}